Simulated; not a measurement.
{"material": "amorphous SiO₂/largely crystalline HfO₂ with an oxide layer of 50% Ga and 50% In, at 10.9×10¹⁴ cations/cm²", "family": "thinner and thicker dipole layers between amorphous silica and largely crystalline hafnia", "design": {"dopant": "In", "codopant": "Ga", "share": 50, "cations": 12}, "added_cations_1e14_per_cm2": {"Ga": 5.44, "In": 5.44}, "method": "Learned potentials made this structure. NEP89 quenched the two films, and PET-MAD relaxed them, and then, with every mass set to 25 u, melted the middle of the stack at 5000 K, held it at 3200 K for 4.5 ps, cooled it to 1400 K in 9 ps and then to 100 K, and relaxed it. r²SCAN at 500 eV (PAW, Γ point, dipole correction) then relaxed it for up to 12 steps, towards 0.12 eV/Å. Atoms tagged 0 stayed where the potentials put them, and those tagged 2 moved as one body. The undoped stacks' and crystalline oxides' values were calculated beforehand in the DFT code, with the same PAW files. A threshold shift is the vacuum step of a blank, which is the same stack with a layer of HfO₂, less this stack's. The blank's layer has as many cations as this one. What HSE06 adds to the blank is taken from a blank with eight. No cell was tested for whether bonds still join the silica to the hafnia.", "check_against_measurements": "At this dose the method failed its check. With La, Al and Y, mean shifts from the blank were 0.37 V off, where predicting no shift gives 0.29, though the three came out in the measured order. From the stack with no layer, which wasn't the check's zero, they were 0.20 V off. The measured values were interpolated or scaled from other doses, and the other elements and quantities are unchecked at this one. No measured shift was compared for Ga. No measured shift was compared for In.", "limits": "There is no silicon channel, gate metal or fixed charge, and the layer was put at the interface by hand. The potentials have no explicit long-range electrostatics. PET-MAD's energies favour large dipoles more than r²SCAN's do, so it probably exaggerates differences between layers. The slab's free faces can set its gap. The melt's height is fixed by an assumed volume for each oxide, which the added thickness mostly repeats.", "note": "This is one small glass. Its step scatters from glass to glass by 0.6 to 1.2 V, depending on the layer, so only the mean of many is a prediction. A state's shares are as the DFT code divides it among the atoms, and another division would give other shares.", "zero_of_the_shifts": "The blank only adds HfO₂ to HfO₂, which should shift nothing, yet its vacuum step lies 0.41 ± 0.05 V from that of the stack with no layer, for an unknown cause. So the zero of these shifts is unsure by about that much, and those from the blank were mostly more negative than the measured ones. This layer's mean shift is negative from the blank and positive from the stack with no layer, so the calculation doesn't show which way it moves a threshold.", "threshold_shift_of_all_cells_V": {"mean": -0.045, "standard_error": 0.074, "cells": 126, "mean_from_the_stack_with_no_layer": 0.359}, "r2SCAN": {"vacuum_step_hafnia_less_silica_eV": -2.274, "slab_gap_eV": 3.047, "highest_filled_state_shares": {"O": 0.96, "Si": 0.03, "Hf": 0.0, "Ga": 0.01, "In": 0.0}, "lowest_empty_state_shares": {"O": 0.57, "Si": 0.03, "Hf": 0.06, "Ga": 0.06, "In": 0.27}, "threshold_shift_V": 0.419, "largest_force_left_eV_per_angstrom": 0.102, "dopants": {"Ga": {"effective_coordination_number": 4.29, "oxygen_bond_angstrom": 1.877, "share_of_its_oxygens_on_Si": 0.5, "share_of_its_oxygens_on_Hf": 0.41}, "In": {"effective_coordination_number": 4.51, "oxygen_bond_angstrom": 2.106, "share_of_its_oxygens_on_Si": 0.37, "share_of_its_oxygens_on_Hf": 0.56}}, "Si_O_Si_bridges": 38, "oxygens_on_one_Si": 20, "O_O_bonds": 0}, "structure_from_the_learned_potentials": {"cell_angstrom": [10.5, 10.5, 30.0], "elements": "O O Si O O Si O Si Si O O O Si O O O O O O O O O O Si O O O O O Si Si O Si Si O O O O Si O O O O Si Si O Si Si Si O O Si Si O Si O O O Si O O O Si O Si O O Si O O O Si O O Hf O O O Hf O Hf O O O O O O Hf O O Hf O O O O O Hf O Hf O Hf O Hf O Hf Hf O Hf Hf Hf O Hf O O Hf O O Hf O Hf O Hf O O O O O O O O Hf Hf O Hf O O O O Hf O Hf O O O Ga In Ga O In O O O Ga Ga Ga In In O Ga O O In O O O O O In O O O O O O", "tags": "101110010000011110111100011001100101111000100010100000101101001000011010121221211211122112111121122211222212222121212122112212211112111222211212111111111111111111111111111111", "positions_angstrom": [[6.652, 6.89, 11.237], [4.267, 9.809, 8.803], [3.799, 0.95, 11.938], [7.9, 0.522, 16.597], [3.14, 1.086, 10.398], [1.011, 0.326, 6.756], [6.202, 9.382, 6.883], [6.851, 0.288, 11.902], [4.406, 6.244, 7.224], [1.91, 1.123, 5.654], [3.037, 5.492, 7.615], [6.726, 3.792, 5.195], [10.164, 8.204, 6.643], [1.122, 6.466, 10.02], [2.804, 10.347, 12.642], [4.055, 8.33, 11.664], [8.883, 4.023, 11.032], [7.624, 4.59, 7.613], [2.032, 9.255, 10.344], [6.053, 3.356, 15.651], [3.963, 2.106, 13.086], [8.067, 0.656, 20.996], [8.337, 10.475, 7.873], [10.288, 6.881, 9.184], [7.386, 8.302, 8.922], [2.041, 4.092, 9.402], [5.284, 0.385, 11.588], [5.408, 3.419, 7.477], [9.9, 5.67, 8.178], [2.583, 8.903, 11.849], [4.945, 7.206, 15.413], [10.489, 1.35, 7.461], [3.357, 1.663, 6.181], [2.11, 5.245, 10.574], [8.288, 2.269, 6.541], [1.34, 4.572, 11.846], [3.595, 5.668, 11.064], [0.843, 3.145, 14.05], [7.62, 7.993, 10.47], [9.252, 4.658, 5.691], [2.946, 2.609, 7.462], [0.332, 9.541, 6.03], [3.349, 7.478, 15.947], [2.288, 4.052, 7.79], [7.985, 3.82, 6.223], [8.599, 2.178, 9.177], [7.908, 2.918, 10.437], [4.647, 9.438, 7.262], [2.808, 10.304, 9.377], [0.233, 6.815, 6.008], [1.908, 10.267, 7.98], [6.268, 4.406, 8.466], [8.918, 1.454, 7.78], [4.84, 5.424, 5.859], [0.97, 2.95, 15.648], [10.433, 8.205, 8.257], [1.51, 8.124, 12.771], [6.542, 3.709, 9.889], [7.622, 9.087, 7.536], [9.09, 7.161, 10.37], [4.16, 0.255, 6.409], [5.475, 5.844, 8.433], [0.937, 4.651, 13.378], [4.175, 7.852, 7.015], [10.364, 5.351, 6.646], [8.543, 8.26, 6.484], [1.026, 4.237, 6.789], [7.368, 4.025, 14.778], [8.422, 2.824, 15.19], [4.233, 2.712, 5.265], [7.066, 0.022, 13.5], [5.255, 3.833, 5.88], [6.026, 5.904, 18.974], [6.771, 0.731, 24.745], [7.11, 2.485, 20.676], [6.774, 4.23, 24.755], [1.52, 0.729, 24.745], [5.597, 0.687, 21.062], [2.815, 9.471, 24.376], [0.455, 9.399, 19.142], [6.897, 5.932, 20.78], [9.541, 2.479, 22.986], [3.364, 2.472, 19.039], [8.714, 2.26, 19.038], [8.634, 7.497, 13.236], [9.212, 7.731, 24.797], [6.819, 5.977, 22.793], [1.807, 6.078, 16.053], [5.761, 4.213, 21.19], [6.816, 9.481, 22.788], [1.38, 5.954, 20.748], [0.579, 0.889, 21.068], [0.015, 6.006, 19.129], [5.695, 7.706, 21.157], [6.82, 2.487, 22.791], [8.381, 9.544, 18.963], [9.652, 4.088, 19.172], [1.568, 5.975, 22.793], [2.818, 2.475, 24.379], [6.772, 7.732, 24.746], [6.903, 9.442, 20.623], [8.108, 4.375, 17.861], [8.067, 9.477, 24.372], [4.288, 9.473, 22.986], [0.154, 0.729, 23.272], [8.068, 2.477, 24.376], [5.541, 6.117, 16.414], [8.068, 5.978, 24.378], [2.816, 5.972, 24.381], [0.153, 7.728, 23.272], [3.961, 7.725, 24.803], [4.519, 0.812, 19.287], [3.966, 4.223, 24.805], [6.077, 2.196, 18.964], [5.402, 7.725, 23.275], [0.403, 7.784, 21.121], [4.29, 5.975, 22.992], [3.675, 9.585, 16.752], [1.519, 7.724, 24.748], [0.156, 4.228, 23.276], [2.764, 7.395, 20.137], [1.976, 9.378, 20.464], [9.212, 0.725, 24.796], [9.539, 9.479, 22.98], [0.677, 4.342, 16.504], [3.96, 0.72, 24.799], [1.57, 2.485, 22.792], [2.846, 4.584, 20.511], [0.89, 2.946, 18.933], [3.013, 0.665, 20.76], [7.258, 9.173, 17.194], [5.407, 4.227, 23.279], [5.867, 9.683, 18.805], [1.976, 2.518, 20.673], [0.368, 4.145, 21.118], [4.292, 2.477, 22.992], [1.566, 9.476, 22.789], [9.216, 4.226, 24.799], [5.402, 0.725, 23.273], [8.196, 7.622, 20.717], [9.57, 7.845, 19.335], [1.523, 4.228, 24.754], [4.622, 0.844, 16.756], [9.54, 5.978, 22.989], [9.181, 6.715, 14.858], [0.968, 9.163, 14.4], [7.124, 5.843, 17.288], [8.164, 8.38, 15.58], [4.065, 5.882, 19.353], [2.585, 2.799, 16.107], [10.009, 5.392, 13.622], [7.53, 1.682, 11.44], [9.166, 1.129, 15.298], [2.382, 3.49, 17.866], [8.164, 9.144, 13.876], [9.685, 0.58, 19.612], [8.336, 5.618, 12.143], [9.701, 10.246, 14.205], [4.806, 6.754, 11.982], [2.235, 10.083, 15.64], [5.091, 6.906, 13.857], [7.276, 2.463, 17.272], [0.311, 7.348, 15.64], [7.576, 9.445, 11.225], [8.115, 7.327, 17.89], [7.06, 4.397, 13.282], [0.161, 1.684, 16.196], [4.36, 2.14, 15.083], [7.959, 5.429, 15.521], [2.102, 5.376, 14.295], [3.155, 9.76, 18.679], [5.486, 8.702, 16.042], [8.248, 4.334, 20.608], [2.823, 5.29, 17.754]]}, "structure_after_r2SCAN": {"cell_angstrom": [10.5, 10.5, 30.0], "elements": "O O Si O O Si O Si Si O O O Si O O O O O O O O O O Si O O O O O Si Si O Si Si O O O O Si O O O O Si Si O Si Si Si O O Si Si O Si O O O Si O O O Si O Si O O Si O O O Si O O Hf O O O Hf O Hf O O O O O O Hf O O Hf O O O O O Hf O Hf O Hf O Hf O Hf Hf O Hf Hf Hf O Hf O O Hf O O Hf O Hf O Hf O O O O O O O O Hf Hf O Hf O O O O Hf O Hf O O O Ga In Ga O In O O O Ga Ga Ga In In O Ga O O In O O O O O In O O O O O O", "tags": "101110010000011110111100011001100101111000100010100000101101001000011010121221211211122112111121122211222212222121212122112212211112111222211212111111111111111111111111111111", "positions_angstrom": [[6.617, 6.795, 11.12], [4.267, 9.809, 8.803], [3.749, 0.897, 11.823], [7.785, 0.349, 16.227], [3.05, 1.066, 10.336], [1.011, 0.326, 6.756], [6.202, 9.382, 6.883], [6.781, 0.26, 11.842], [4.406, 6.244, 7.224], [1.91, 1.123, 5.654], [3.037, 5.492, 7.615], [6.726, 3.792, 5.195], [10.164, 8.204, 6.643], [1.124, 6.461, 9.998], [2.866, 10.239, 12.583], [4.128, 8.236, 11.586], [8.938, 3.906, 11.032], [7.624, 4.59, 7.613], [2.07, 9.174, 10.306], [5.923, 3.214, 15.384], [3.888, 2.099, 12.901], [8.176, 0.457, 20.579], [8.337, 10.475, 7.873], [10.288, 6.881, 9.184], [7.386, 8.302, 8.922], [1.981, 4.044, 9.372], [5.24, 0.338, 11.461], [5.408, 3.419, 7.477], [9.9, 5.67, 8.178], [2.652, 8.794, 11.787], [4.808, 6.967, 15.241], [10.489, 1.35, 7.461], [3.357, 1.663, 6.181], [2.056, 5.196, 10.522], [8.288, 2.269, 6.541], [1.251, 4.508, 11.748], [3.556, 5.552, 10.985], [0.675, 2.957, 13.834], [7.602, 7.92, 10.439], [9.252, 4.658, 5.691], [2.946, 2.609, 7.462], [0.332, 9.541, 6.03], [3.21, 7.26, 15.749], [2.288, 4.052, 7.79], [7.985, 3.82, 6.223], [8.599, 2.178, 9.177], [7.893, 2.878, 10.425], [4.647, 9.438, 7.262], [2.793, 10.26, 9.348], [0.233, 6.815, 6.008], [1.908, 10.267, 7.98], [6.268, 4.406, 8.466], [8.918, 1.454, 7.78], [4.84, 5.424, 5.859], [0.791, 2.711, 15.424], [10.433, 8.205, 8.257], [1.599, 7.962, 12.68], [6.557, 3.72, 9.896], [7.622, 9.087, 7.536], [9.074, 7.12, 10.331], [4.16, 0.255, 6.409], [5.475, 5.844, 8.433], [0.798, 4.489, 13.254], [4.175, 7.852, 7.015], [10.364, 5.351, 6.646], [8.543, 8.26, 6.484], [1.026, 4.237, 6.789], [7.181, 3.873, 14.446], [8.267, 2.678, 14.79], [4.233, 2.712, 5.265], [6.995, -0.001, 13.442], [5.255, 3.833, 5.88], [6.079, 5.641, 18.664], [6.865, 0.516, 24.344], [7.211, 2.293, 20.276], [6.868, 4.016, 24.354], [1.614, 0.514, 24.345], [5.691, 0.486, 20.698], [2.909, 9.257, 23.976], [0.524, 9.181, 18.734], [7.03, 5.727, 20.397], [9.635, 2.264, 22.585], [3.442, 2.249, 18.699], [8.761, 2.067, 18.634], [8.625, 7.35, 12.99], [9.306, 7.516, 24.397], [6.913, 5.763, 22.393], [1.641, 5.879, 15.939], [5.874, 3.996, 20.808], [6.91, 9.266, 22.387], [1.428, 5.732, 20.34], [0.64, 0.635, 20.678], [0.097, 5.812, 18.662], [5.808, 7.505, 20.775], [6.914, 2.272, 22.391], [8.452, 9.352, 18.535], [9.741, 3.875, 18.669], [1.662, 5.76, 22.393], [2.912, 2.26, 23.978], [6.866, 7.517, 24.346], [7.009, 9.24, 20.245], [8.132, 4.182, 17.454], [8.161, 9.263, 23.971], [4.382, 9.259, 22.585], [0.248, 0.514, 22.871], [8.162, 2.262, 23.975], [5.371, 5.894, 16.279], [8.162, 5.763, 23.978], [2.91, 5.758, 23.98], [0.247, 7.513, 22.872], [4.055, 7.51, 24.403], [4.586, 0.583, 18.95], [4.06, 4.008, 24.405], [6.123, 1.976, 18.604], [5.496, 7.51, 22.875], [0.473, 7.564, 20.715], [4.384, 5.76, 22.592], [3.572, 9.368, 16.448], [1.614, 7.51, 24.348], [0.251, 4.013, 22.875], [2.825, 7.151, 19.742], [2.02, 9.156, 20.095], [9.306, 0.51, 24.396], [9.633, 9.264, 22.579], [0.509, 4.079, 16.341], [4.054, 0.505, 24.398], [1.664, 2.27, 22.392], [2.902, 4.345, 20.164], [0.922, 2.599, 18.581], [3.086, 0.441, 20.421], [7.21, 9.008, 16.858], [5.501, 4.012, 22.879], [5.915, 9.471, 18.492], [2.043, 2.274, 20.313], [0.424, 3.938, 20.7], [4.387, 2.263, 22.591], [1.66, 9.261, 22.389], [9.31, 4.011, 24.399], [5.496, 0.51, 22.873], [8.308, 7.42, 20.304], [9.631, 7.642, 18.879], [1.617, 4.013, 24.353], [4.552, 0.62, 16.465], [9.634, 5.763, 22.589], [9.048, 6.584, 14.665], [0.798, 8.951, 14.232], [7.06, 5.638, 16.978], [8.074, 8.23, 15.239], [4.119, 5.618, 18.972], [2.417, 2.511, 15.821], [9.887, 5.233, 13.525], [7.5, 1.618, 11.389], [8.967, 0.959, 14.855], [2.402, 3.201, 17.55], [8.07, 9.002, 13.522], [9.781, 0.397, 19.146], [8.249, 5.505, 11.996], [9.612, 10.083, 13.812], [4.778, 6.6, 11.854], [2.019, 9.864, 15.515], [5.004, 6.633, 13.707], [7.276, 2.295, 16.905], [0.159, 7.186, 15.515], [7.54, 9.344, 11.291], [8.096, 7.12, 17.517], [6.849, 4.255, 12.956], [-0.083, 1.462, 15.897], [4.271, 1.965, 14.871], [7.743, 5.292, 15.176], [1.958, 5.158, 14.218], [3.21, 9.513, 18.382], [5.385, 8.459, 15.797], [8.355, 4.153, 20.144], [2.788, 4.999, 17.458]]}, "run_times": ["melt and quench of 2 cells with the learned potential PET-MAD, 64 runs (174 atoms): 2,272 to 5,808 s each on 4 vCPUs (AMD EPYC, Intel Xeon).", "r²SCAN relaxation, 127 runs (174 atoms): 98 to 1,355 s each on 16 vCPUs (AMD EPYC, Intel Xeon).", "HSE06 single point, 4 runs (174 atoms): 565 to 763 s each on 16 vCPUs (AMD EPYC)."]}